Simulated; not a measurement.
{"formula": "Ag2ZnF5", "space_group": "Cc", "property": "band gap", "method": {"name": "HSE06, without phonons or spin–orbit coupling", "program": "dft", "known_error": "We have no test on such magnets, and in our tests on 44 magnetic insulators of 3d metals HSE06 missed the measured gap by 0.7 eV on average."}, "notes": ["The least direct gap is taken within one spin.", "HSE06's band edges were sought on its k-mesh, at points where the ground state's bands lie at or near their edges, and where its own levels pointed to a narrower gap. So a place that symmetry doesn't fix is usually taken from those bands, and is only rough.", "Coordinates of k are in the reciprocal axes of the conventional cell.", "The remaining notes are on the crystal's structure and ground state.", "r²SCAN can choose the wrong magnetic order, or give one to a crystal that really has none."], "caution": "The crystal's structure or ground state is in some doubt; see the notes after the results.", "structure": {"cell": {"a": 11.862, "b": 5.494, "c": 7.433, "beta": 116.28}, "sites": [["Ag", "4a", 0, 0.0047, 0], ["Ag", "4a", 0.18, 0.4784, 0.8236], ["Zn", "4a", 0.3155, 0.0116, 0.1145], ["F", "4a", 0.1269, 0.1952, 0.4358], ["F", "4a", 0.1946, 0.2744, 0.0996], ["F", "4a", 0.2946, 0.131, 0.845], ["F", "4a", 0.3782, 0.3048, 0.5863], ["F", "4a", 0.4706, 0.2189, 0.2335]], "relaxed_in": "r²SCAN", "starting_structure": "a calculated one from the Alexandria database"}, "values": {"band_gap_eV": 0.73, "gap_type": "indirect", "valence_top_at": "zone-boundary point k = (1, 0, 0)", "conduction_bottom_at": "zone-boundary point k = (0.5, 0.5, −0.5)", "least_direct_gap_eV": 0.82, "least_direct_gap_at": "near k = (0, 0.26, 0)", "sizes_of_the_largest_moments_within_atomic_spheres_μB": {"Ag": 0.36, "F": 0.16}}, "ground_state": {"method": "r²SCAN", "program": "dft", "energy_above_hull_meV_per_atom": 39, "band_gap_eV": 0.29, "magnetic_order": "ferromagnetic", "kind_of_order_is_decided_in_this_method": false}, "notes_on_the_results": {"notes": ["Both edges belong to the minority spin.", "The remaining notes are on the crystal's structure and ground state.", "The magnetic order is undecided, since the lowest states are too close to rank with confidence."]}, "run_times": {"this_property": ["HSE06 single point with band energies, 2 runs (16 atoms, 36 k-points, spin-polarised): 97 s (bands at 8 k-points) and 1.8 min (bands at 16 k-points) on 16 vCPUs (AMD EPYC).", "PBEsol+U single point, 2 runs (16 atoms, 12 k-points, spin-polarised): 14 to 15 s each on 4 vCPUs (AMD EPYC).", "PBEsol+U search for the lowest filling of the orbitals (16 atoms, 12 k-points, spin-polarised, light settings): 18 s on 4 vCPUs (AMD EPYC).", "HSE06 single point with band energies (16 atoms, 36 k-points, bands at 8 k-points, spin-polarised): 4.9 min on 16 vCPUs (AMD EPYC).", "Together these used 2.3 vCPU-hours."]}}